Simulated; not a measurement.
{"formula": "CsNiO2", "space_group": "C2/m", "property": "effective masses", "method": {"name": "r²SCAN+U without spin–orbit coupling or phonons, as the bare bands' conductivity masses, averaged over each edge's carriers at 300 K", "program": "The DFT code and BoltzTraP2 26.3.1"}, "notes": ["A carrier's mass is the harmonic mean over directions.", "The distance to the next band is the least at one k-point, among the states within 0.1 eV of the edge.", "A density-of-states mass is that of one band with both spins which would hold as many carriers.", "The moments are held in their order, which a real crystal may have lost at 300 K. Another order, even of nearly the same energy, can halve or double a heavy mass.", "Values are capped at 50 mₑ. A heavier mass is only rough, and the interpolation's noise can make it far too light.", "These masses can depend strongly on the U, and with the same U two codes differed by a quarter in one of our tests. Real carriers in such a crystal may hop as small polarons, which are left out.", "Coordinates of k are in the reciprocal axes of the conventional cell.", "The remaining notes are on the crystal's structure and ground state.", "In our tests on oxides, the gap in r²SCAN with a U missed measured ones by 0.5 eV on average, and was about as often too wide as too narrow.", "r²SCAN+U can choose the wrong magnetic order, or give one to a crystal that really has none."], "caution": "Some of these results are doubtful; see the notes after them.", "structure": {"cell": {"a": 12.254, "b": 5.292, "c": 5.409, "beta": 91.39}, "sites": [["Cs", "4i", 0.1853, 0, 0.2447], ["Ni", "4i", 0.4985, 0, 0.25], ["O", "4i", 0.4008, 0, 0.0009], ["O", "4i", 0.4011, 0, 0.5067]], "relaxed_in": "r²SCAN+U (U = 2.4 eV on Ni)", "starting_structure": "a calculated one from the Alexandria database"}, "values": {"electron_mass_mₑ": 9.2, "electron_masses_by_direction_mₑ": {"at 12° from the normal to the ab plane": 4.4, "along b": 18, "at 12° from a": 23}, "electron_density_of_states_mass_mₑ": 6.0, "effective_density_of_conduction_states_at_300_K_per_cm3": 3.7e+20, "conduction_bottom_at": "zone-boundary point k = (0, 0, 0.5)", "distance_to_the_next_conduction_band_of_its_spin_eV": 0.01, "distance_to_the_conduction_bottom_of_the_other_spin_eV": 0.36, "hole_mass_mₑ": 3.9, "hole_masses_by_direction_mₑ": {"along c": 1.6, "along b": 9.4, "normal to the bc plane": "over 50"}, "hole_density_of_states_mass_mₑ": 6.5, "effective_density_of_valence_states_at_300_K_per_cm3": 4.2e+20, "valence_top_at": "near k = (0.47, 0, −0.48)", "distance_to_the_next_valence_band_of_its_spin_eV": 0.0, "distance_to_the_valence_top_of_the_other_spin_eV": 0.02}, "ground_state": {"method": "r²SCAN+U", "program": "dft", "energy_above_hull_meV_per_atom": 4, "magnetic_order": "ferromagnetic", "kind_of_order_is_decided_in_this_method": false}, "notes_on_the_results": {"notes": ["The valence band comes within 0.02 eV of its top at the zone-boundary point k = (0, 0, 0.5) too.", "Holes, whose edge lies at a point near k = (0.47, 0, −0.48): 1.56 mₑ along c, 9.44 along b and 53 normal to the bc plane, with a harmonic mean of 3.93. Their band comes within 0.02 eV of that edge at the zone-boundary point k = (0, 0, 0.5), where the gap counts as direct. Their density-of-states mass, that of one band with both spins which would hold as many carriers as all their valleys do, is 6.55 mₑ. At the edge's own wavevector, the next band of its spin lies 0.29 eV lower. Among the states within 0.1 eV of the edge, that vertical distance falls to zero. The other spin's edge lies about 0.02 eV lower.", "The remaining notes are on the crystal's structure and ground state.", "The magnetic order is undecided, since the lowest states are too close to rank with confidence.", "The gap depends on the order: in r²SCAN+U and on the same k-points, another state, with opposed spins and no net moment, has a gap that is 0.07 eV wider."], "on_the_method": {"known_error": "We have no test on magnets or on bands as narrow as its electrons' and holes', whose masses depend strongly on the functional and the U, and whose real carriers often hop as small polarons."}}, "run_times": {"this_property": ["r²SCAN+U single point with band energies, 6 runs (8 atoms, 240 k-points, spin-polarised): from 6 s (bands at 1 k-point) to 23 s (bands at 320 k-points) on 16 vCPUs (AMD EPYC), summing to 1.8 min.", "BoltzTraP2, band interpolation and Boltzmann transport (8 atoms, 9 bands, 610 irreducible k-points): 10 s on 4 vCPUs (Intel Xeon).", "Together these used 29 vCPU-minutes."]}}